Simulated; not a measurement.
{"formula": "Ag12GaAl3", "space_group": "P4/mmm", "property": "plasma frequency and Fermi velocity", "method": {"name": "r²SCAN", "program": "The DFT code and BoltzTraP2 26.3.1", "known_error": "In our tests on 28 metals, its plasma frequencies missed the measured ones by 13% in the median and were mostly too high, most of all in the magnets Fe and FeSn, at 1.7 and 2.6 times the measured."}, "notes": ["BoltzTraP2 interpolated the bands from 3570 irreducible k-points. The sums over the Fermi surface are at 300 K, without spin–orbit coupling. The plasma frequency is Drude's, unscreened. All electrons are taken to have one mean free path λ, which isn't calculated. Correlations that make electrons heavier are left out."], "structure": {"cell": {"a": 4.052, "c": 16.283}, "sites": [["Ag", "1a", 0, 0, 0], ["Ag", "1b", 0, 0, 0.5], ["Ag", "2g", 0, 0, 0.2506], ["Ag", "4i", 0, 0.5, 0.1265], ["Ag", "4i", 0, 0.5, 0.3753], ["Ga", "1c", 0.5, 0.5, 0], ["Al", "1d", 0.5, 0.5, 0.5], ["Al", "2h", 0.5, 0.5, 0.251]], "relaxed_in": "r²SCAN", "starting_structure": "a calculated one from the Alexandria database"}, "values": {"plasma_frequency_eV": 7.67, "rms_fermi_velocity_1e5_m_per_s": 11.4, "resistivity_times_mean_free_path_1e-16_ohm_m2": 9.95, "lowest_plasma_frequency_eV": 7.62, "highest_plasma_frequency_eV": 7.69, "resistivity_times_mean_free_path_along_best_axis_1e-16_ohm_m2": 9.87, "resistivity_times_mean_free_path_along_worst_axis_1e-16_ohm_m2": 10.1}, "ground_state": {"method": "r²SCAN", "program": "dft", "energy_above_hull_meV_per_atom": 49, "magnetic_order": "none"}, "notes_on_the_results": {"notes": ["The plasma frequency is 7.69 eV in the ab plane and 7.62 along c, with a root mean square of 7.67. On their own k-mesh, these sums have 0.29 states per eV and atom at the Fermi level.", "The resistivity times λ is 9.87 × 10⁻¹⁶ Ω m² in the ab plane and 10.1 along c, with a harmonic mean of 9.95."]}, "run_times": {"this_property": ["r²SCAN single point with band energies, 19 runs (16 atoms, 196 k-points): from 13 s (bands at 40 k-points) to 2.2 min (bands at 320 k-points) on 16 vCPUs, summing to 11 min.", "BoltzTraP2, band interpolation and Boltzmann transport, 5 runs (16 atoms, 10 bands): from 13 s (40 irreducible k-points) to 36 s (1,309 irreducible k-points) on 4 vCPUs (AMD EPYC), summing to 1.7 min.", "BoltzTraP2, band interpolation and Boltzmann transport (16 atoms, 10 bands, 3,570 irreducible k-points): 76 s on 32 vCPUs (Intel Xeon).", "Together these used 3.7 vCPU-hours."]}}